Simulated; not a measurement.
{"what": "The passage of one Cs atom through graphene with a four-atom hole (one C and its three neighbours).", "series": ["Metals through graphene with a four-atom hole (one C and its three neighbours) (the metal changes)", "Cs through openings in graphene (the opening changes)"], "method": "Plane-wave PAW DFT in our DFT code, with a smooth cutoff about 390 eV, Gaussian smearing of 0.05 eV, a dipole correction and a search for lower electronic states at each minimum and top. Structures, and every value that names no other method, are from r²SCAN+rVV10 on a shifted 2×2 k-mesh, at its own lattice constant. The values of HSE06+rVV10, rev-vdW-DF2, RPBE are single points at those structures, and not their own minima or saddles. HSE06's rVV10 has our DFT code's own fitted damping. RPBE has no dispersion. Each value under energies includes the change that r²SCAN+rVV10 gave on a shifted 4×4 k-mesh. The periodic cell is neutral, with one guest, and the sheet free-standing, with no substrate, metal film or field. Energies are static, with no zero-point or thermal terms, and with collinear spin and no spin–orbit coupling.", "search": "The learned potential PET-MAD-S 1.6 proposed the structures: it dropped the atom on up to ten spots of each face (or of one, where they're alike) and put it at 16 random places in the sheet, all within 3.0 Å of the defect's middle, and relaxed 9 ways through, of which 2 had their minima relaxed in DFT. The minima and tops given here were then relaxed in r²SCAN+rVV10, with every atom free and the cell fixed, the tops by a climbing elastic band. The atom was also dropped into the widest channel in r²SCAN+rVV10 itself. The path is the lowest over all those hops, which may be joined through copies by symmetry. Hops that looked far lower than the highest weren't climbed. No path was tried on which the atom stays behind in place of one of the sheet's, so a lower route may exist.", "lab_check": "The barriers are unchecked, as we found no measured one for a metal's passage through a known opening. Against related measurements, mostly on supported sheets or bulk crystals, r²SCAN+rVV10 missed two of our marks. Taking a top under the free atom's energy plus 0.3 eV as passable, it gave 4 of 5 reported outcomes (3 of them inferred with DFT's help), but not the only one that was blocked, Au at bilayer silica. For K on graphene it gave a binding 46% (0.46 eV) stronger, and a height just over 7% lower, than those on graphite, against marks of 25% and 7%. It met our marks on 6 bond lengths in graphene's holes (1.2% off on average; 4 are EXAFS fits of N-doped carbon powders) and on adatoms' sites and magnetism (5 of 6 right, but not Co's site).", "known_errors": "The search can miss a lower path or minimum. A second one, with other random starts and twice the effort, moved 5 of 58 random cases' barriers by over 0.1 eV: one down by 0.4 eV (53%), and four up by 8 to 14%. Another learned potential led DFT to a barrier over 0.1 eV lower in 2 of 27 (by 4 to 5%), and to such a deeper minimum in 1 of 28 (by 7% of its binding). Cells about twice as large moved 10 barriers by 0.05 eV on average (1.5% of their mean, but 45% of the smallest), and their binding energies by up to 7%, though the cases that depend most on the k-mesh weren't among them. In 4 cases VASP, on the same structures, differed by up to 0.02 eV in the barrier (at most 8%) and up to 0.13 eV in the binding energy (29% of that one).", "definitions": "A minimum counts if the guest has pulled none of the sheet's atoms from its place and lies within 3.8 Å of the defect's axis, or else only where no other was found. A landing is the lowest such one that an atom dropped from that side relaxed into, which can lie within the sheet, or at which the proposed paths stopped at over 0.5 Å from the middle on that side, if the way from there has the same top. A barrier is the path's top over that landing, so it leaves out the energy to get away again afterwards. The binding energy is the free atom's and the empty sheet's, less that of the deepest minimum that counts, which needn't lie on the path. A height is over the sheet's middle plane, as that lies about the atom. The solid metal is bcc Cs.", "empty_sheet": {"cell": "C68", "unstrained_lattice_constant_A": 2.455, "faces_are_alike": true, "widest_straight_channel_radius_to_the_nuclei_A": 2.25, "buckling_A": 0.0, "cell_moment_muB": {"r²SCAN+rVV10": 1.0, "HSE06+rVV10": 1.0, "rev-vdW-DF2": 0.0, "RPBE": 0.0}, "about_the_moments": "On the finer k-mesh r²SCAN+rVV10 gives the cell 1.23 μB, so these moments, and the splitting of any levels, come partly from the coarser one.", "work_function_of_the_upper_face_eV": 4.83, "about": "This is the lowest form that was found from starts near the plain cut. One whose atoms have hopped to other sites could be lower.", "largest_move_as_the_opening_relaxed_A": 0.43}, "free_atom_moment_muB": {"r²SCAN+rVV10": 1.0, "HSE06+rVV10": 1.0, "rev-vdW-DF2": 1.0, "RPBE": 1.0}, "energies": {"barrier_from_above_eV": {"r²SCAN+rVV10": 6.59, "HSE06+rVV10": 6.75, "rev-vdW-DF2": 6.96, "RPBE": 7.56}, "binding_energy_eV": {"r²SCAN+rVV10": 3.29, "HSE06+rVV10": 3.3, "rev-vdW-DF2": 2.99, "RPBE": 2.51}, "top_over_the_free_atom_eV": {"r²SCAN+rVV10": 3.3, "HSE06+rVV10": 3.45, "rev-vdW-DF2": 3.97, "RPBE": 5.04}, "deepest_minimum_over_the_solid_metal_eV": {"r²SCAN+rVV10": -2.51}, "top_over_the_solid_metal_eV": {"r²SCAN+rVV10": 4.07}, "deepest_minimum_over_an_adatom_on_the_perfect_sheet_eV": {"r²SCAN+rVV10": -1.54, "HSE06+rVV10": -1.65, "rev-vdW-DF2": -1.46, "RPBE": -1.42}, "top_over_an_adatom_on_the_perfect_sheet_eV": {"r²SCAN+rVV10": 5.04, "HSE06+rVV10": 5.1, "rev-vdW-DF2": 5.5, "RPBE": 6.14}}, "agreement": {"barrier_from_above": "The 4 functionals span 0.97 eV (15% of r²SCAN+rVV10's value), and agree on the sign.", "binding_energy": "The 4 functionals span 0.79 eV (24% of r²SCAN+rVV10's value), and agree on the sign.", "top_over_the_free_atom": "The 4 functionals span 1.74 eV (53% of r²SCAN+rVV10's value), and agree on the sign."}, "rates": {"about": "log₁₀ of the passages a second of an atom at the upper landing, by Arrhenius's law with an assumed, and not calculated, attempt frequency of 10¹³ per second. It leaves out getting away on the far side, and the atom's leaving by easier ways.", "at_100_C": {"r²SCAN+rVV10": -76.0, "HSE06+rVV10": -78.2, "rev-vdW-DF2": -81.0, "RPBE": -89.1, "spread_in_decades": 13.1}, "at_400_C": {"r²SCAN+rVV10": -36.3, "HSE06+rVV10": -37.5, "rev-vdW-DF2": -39.1, "RPBE": -43.6, "spread_in_decades": 7.3}}, "landing_from_above": {"height_A": 2.45, "nearest_neighbours_A": {"C": [3.32, 3.32, 3.33, 3.33, 3.33, 3.33, 3.43, 3.44, 3.45]}, "guest_hirshfeld_moment_muB": 0.0, "guest_bader_charge_e": 0.88, "largest_move_of_a_sheet_atom_A": 0.03, "cell_moment_muB": {"r²SCAN+rVV10": 0.0, "HSE06+rVV10": 0.0, "rev-vdW-DF2": 0.0, "RPBE": 0.0}, "work_function_of_the_upper_face_eV": 3.65}, "top_of_the_path": {"height_A": -0.12, "nearest_neighbours_A": {"C": [2.51, 2.51, 2.52, 2.52, 2.75, 2.82, 2.82, 2.93, 2.93]}, "guest_hirshfeld_moment_muB": 0.0, "guest_bader_charge_e": 0.9, "sheet_bonds_opened": ["C–C from 1.74 to 2.96 Å", "C–C from 1.74 to 2.96 Å"], "largest_move_of_a_sheet_atom_A": 1.15, "cell_moment_muB": {"r²SCAN+rVV10": 0.0, "HSE06+rVV10": 1.0, "rev-vdW-DF2": 0.0, "RPBE": 0.0}, "about_the_moments": "On the finer k-mesh r²SCAN+rVV10 gives the cell 0.79 μB, so these moments, and the splitting of any levels, come partly from the coarser one.", "work_function_of_the_upper_face_eV": 4.35, "energy_of_bending_the_sheet_alone_eV": 4.09}, "path": {"about": "From above to below, in r²SCAN+rVV10, without the finer mesh. Energies count from the landing from above, and the images' include the smearing's entropy.", "steps": [{"minimum_eV": 0.0, "height_A": 2.45, "nearest_neighbours_A": {"C": [3.32, 3.32, 3.33, 3.33, 3.33, 3.33, 3.43, 3.44, 3.45]}}, {"hop": "climbed", "top_eV": 6.53, "images_height_A": [2.45, 2.32, 1.99, 1.23, -0.12, -1.23, -2.05, -2.39, -2.45], "images_eV": [0.02, 0.49, 2.17, 4.64, 6.53, 4.79, 1.96, 0.32, 0.02], "images_cell_moment_muB": [0.0, 0.0, 0.0, 1.0, 0.0, 0.0, 1.0, 0.0, 0.0]}, {"minimum_eV": 0.0, "height_A": -2.45, "nearest_neighbours_A": {"C": [3.32, 3.32, 3.33, 3.33, 3.33, 3.33, 3.43, 3.44, 3.45]}}], "crosses_this_far_from_the_axis_A": 0.4, "higher_paths_tops_eV": [8.1]}, "structures": {"about": "Cartesian positions in Å, from r²SCAN+rVV10, of the guest and of 24 of the sheet's atoms about its way.", "cell": [[14.728, 0.0, 0.0], [-7.364, 12.755, 0.0], [0.0, 0.0, 14.0]], "empty": ["C -0.87 2.08 0.00", "C -2.41 4.20 0.00", "C -1.16 3.49 0.00", "C 1.37 -1.79 0.00", "C 2.44 -2.75 0.00", "C 2.23 -0.29 0.00", "C 3.61 -0.74 0.00", "C 0.87 2.08 0.00", "C 2.08 1.20 0.00", "C 0.00 4.28 0.00", "C 1.16 3.49 0.00", "C 3.71 -2.14 0.00", "C 3.50 2.02 0.00", "C -4.84 -0.02 0.00", "C -3.61 -0.74 0.00", "C -4.80 1.39 0.00", "C -3.71 -2.14 0.00", "C -2.44 -2.76 0.00", "C -2.24 -0.28 0.00", "C -3.50 2.02 0.00", "C -2.09 1.21 0.00", "C 0.00 -4.04 0.00", "C -1.37 -1.79 0.00", "C 0.00 -2.41 0.00"], "landing_from_above": ["Cs 0.01 0.00 2.44", "C -0.87 2.08 -0.01", "C -2.41 4.21 0.00", "C -1.16 3.50 0.00", "C 1.38 -1.77 -0.01", "C 2.45 -2.75 0.00", "C 2.22 -0.31 -0.01", "C 3.61 -0.75 0.00", "C 0.87 2.08 -0.01", "C 2.08 1.20 -0.02", "C 0.00 4.28 0.00", "C 1.16 3.50 0.00", "C 3.71 -2.14 0.00", "C 3.49 2.02 -0.01", "C -4.84 -0.02 0.00", "C -3.61 -0.74 0.00", "C -4.80 1.39 0.00", "C -3.71 -2.14 0.00", "C -2.45 -2.76 0.00", "C -2.24 -0.29 -0.01", "C -3.50 2.02 0.00", "C -2.09 1.21 -0.02", "C 0.00 -4.03 0.00", "C -1.37 -1.79 -0.01", "C 0.00 -2.40 -0.02"], "top_of_the_path": ["Cs -0.31 0.18 -0.33", "C -1.49 2.30 -0.95", "C -2.51 4.29 -0.30", "C -1.29 3.58 -0.51", "C 1.48 -1.93 0.26", "C 2.55 -2.82 0.32", "C 2.41 -0.32 0.26", "C 3.72 -0.80 0.32", "C 1.32 2.08 -0.04", "C 2.39 1.21 0.16", "C -0.01 4.21 -0.27", "C 1.21 3.47 -0.12", "C 3.81 -2.20 0.34", "C 3.64 2.02 0.22", "C -4.98 0.03 -0.30", "C -3.75 -0.67 -0.51", "C -5.00 1.45 -0.30", "C -3.65 -2.10 -0.27", "C -2.40 -2.78 -0.12", "C -2.74 0.14 -0.95", "C -3.83 2.21 -0.54", "C -2.64 1.53 -0.91", "C 0.08 -4.16 0.22", "C -1.14 -2.18 -0.04", "C 0.14 -2.67 0.16"]}, "run_times": ["relaxation with r²SCAN+rVV10 in our DFT code (2 atoms): 4 s on 8 vCPUs (AMD EPYC).", "starting structures, relaxed by the learned potential PET-MAD-S 1.6 (68 atoms): 57 s on 4 vCPUs (AMD EPYC).", "r²SCAN+rVV10 relaxations in our DFT code, with searches for lower electronic states, 20 runs (68 to 69 atoms): 59 to 236 s each on 16 vCPUs (AMD EPYC).", "a search for resting places and paths, by the learned potential PET-MAD-S 1.6 (69 atoms): 279 s on 8 vCPUs (AMD EPYC).", "r²SCAN+rVV10 climbing elastic band in our DFT code, with a search for lower electronic states at its top, 4 runs (69 atoms): 335 to 1,214 s each on 16 vCPUs (AMD EPYC, Intel Xeon).", "single points in our DFT code, with searches for lower electronic states, by r²SCAN+rVV10, rev-vdW-DF2, RPBE, 4 runs (1 to 69 atoms): 42 to 642 s each on 16 vCPUs (AMD EPYC).", "HSE06+rVV10 single point in our DFT code, started from r²SCAN+rVV10's, with searches for lower electronic states, 4 runs (1 to 69 atoms): 11 to 44 s each on one H200.", "single points in our DFT code, with searches for lower electronic states, by r²SCAN+rVV10 (68 atoms): 93 s on 16 vCPUs (AMD EPYC).", "r²SCAN+rVV10 relaxation of the solid metal in our DFT code (1 atoms): 24 s on 8 vCPUs (AMD EPYC)."]}